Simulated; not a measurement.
{"step": "CCCC* → CCC* + C*", "face": "Al₃Sc(111)", "about": "Part of a survey of atoms and small clusters of C, B, Si and P, some with N or O, which a precursor or co-reactant might leave in the thermal atomic layer deposition of Al3Sc on itself. The slab was cut from the crystal at rev-vdW-DF2's lattice (a = 4.094 Å), and is 7.3 Å thick, with its lowest 50% of atoms held and Al and Sc outermost. In rev-vdW-DF2 it had the lowest surface energy of 9 endings of 5 low-index faces that aren't polar, each in its smallest cell, at chemical potentials midway between those of the film's equilibria with its two neighbouring solids. In rev-vdW-DF2's tests of this slab with Cl, CO and an adatom, a finer k-mesh than the energies' moved an energy of adsorption by up to 0.03 eV (2.3%), a wider cell (where the site was the same) by 0.04 eV (2.8%), and more held layers by 0.11 eV (7.6%), where the percentages are of those energies' mean size.", "method": "Plane-wave PAW DFT in our DFT code. rev-vdW-DF2 made the structures and vibrations, from starts that learned potentials proposed, and r²SCAN+rVV10, optB88-vdW and RPBE are single points on those structures. optB88-vdW is close kin to rev-vdW-DF2, so their agreement shows little, and RPBE has no dispersion, so it binds large fragments too weakly. A star marks what is adsorbed. Each fragment is alone in its cell on a clean face, where a film that grows is crowded and rough. Energies are electronic, with no zero-point energy unless they say so. The slab is Al48Sc16, with its lowest 32 atoms held, in a cell of 1.16 nm² by 22.5 Å, with a dipole correction. Its k-mesh is 2×2 shifted for structures and 3×3 shifted for energies, which are extrapolated from a Gaussian smearing of 0.2 eV. Each energy had a search for lower electronic states. rev-vdW-DF2's also tested for a magnet, and the other methods have spin only where it found one. Wavenumbers are with the slab held still, so by the reduced mass the stretch of a bond to one of its atoms is too low, by up to about half where that atom is much the lighter. Reactants and products are each at their lowest found, and apart, from runs that aren't among those timed here. Atoms count as bonded within 1.22 times the sum of their covalent radii plus 0.1 Å, and hollows of different stacking aren't told apart.", "search": "The learned potential PET-MAD began 18 scans and 40 guesses with the bonds half made, and refined the lowest, which it also tried at 24 other places. Another learned potential climbed from 32 copies of the lowest tops. DFT tried 4 of the lowest paths, and a lower one may exist. Moves between sites and conformers are taken to be faster than the step. One calculator jumped between all these structures, which is the likely cause of any warning on its trajectory's energy.", "known_errors": ["Against 15 barriers of small molecules on Ru, Rh, Ir and NiAl, derived from measurements (three are those of functionals that match molecular beams, one of them RPBE), the mean absolute error was 0.41 eV (46% of the mean size) in rev-vdW-DF2, 0.50 (55%) in r²SCAN+rVV10, 0.35 (39%) in optB88-vdW and 0.16 (18%) in RPBE. On average rev-vdW-DF2 put the 7 from the gas 0.56 eV (77%) too low, the 5 splittings on the surface 0.29 eV (31%) too low and the 3 recombinations 0.28 eV (22%) too high. In rev-vdW-DF2, 29 differences between them of over 0.2 eV (0.87 on average) were 58% off, and 86% had the right sign. So rev-vdW-DF2 missed our pass mark (0.2 eV and 25%, with differences under 50% off and 85% right in sign). RPBE met it. Trends between faces are barely tested. No measured case had a halogen, a precursor or a large ligand, or was on Mo or a silicide.", "No measured case had B, Si, P, a bare cluster or a C–C scission, and the error in an energy of formation grows with each atom.", "A random 162 steps were searched again on PET-MAD alone, about three times as hard and from another seed. In rev-vdW-DF2 its top was over 0.1 eV lower (about 14% of a typical barrier) in 24, and that much higher in 11. Only 10 of the lower ones were converged saddles that lead to the products, and those were at most 0.5 eV lower.", "As a test of the program alone, VASP made r²SCAN+rVV10 single points on the same structures for 1099 steps of smaller fragments without spin. Its barriers differed from our DFT code's by a mean 0.004 eV (0.6% of their mean size), and by at most 0.03."], "outcome": "The top is a saddle that was converged on DFT's forces, with a negative curvature along its mode. DFT relaxations from its two sides gave the structures before and after it. Those could stop at 0.05 eV/Å, so either may be a shelf and no true minimum.", "top_above_the_reactants_eV": {"rev-vdW-DF2": 1.4, "r²SCAN+rVV10": 1.29, "optB88-vdW": 1.34, "RPBE": 1.55, "range": "0.26 eV, 19% of their mean size (0.11 eV without RPBE)"}, "reaction_energy_eV": {"rev-vdW-DF2": -0.62, "r²SCAN+rVV10": -0.66, "optB88-vdW": -0.7, "RPBE": -0.36, "range": "0.34 eV, 58% of their mean size (0.08 eV without RPBE)", "signs": "agree"}, "rates": {"about": "By transition-state theory, at kT/h over the highest in free energy of the top and the two sides, with no tunnelling, diffusion or count of equivalent paths. Where two fragments meet, a constant is per site, and is to be multiplied by both coverages. The adsorbate's atoms vibrate harmonically on a rigid slab, with imaginary modes and those under 50 cm⁻¹ raised to that, which understates the entropy of what is loosely bound.", "°C": [200, 300, 400], "forward": {"rev-vdW-DF2_zero_point_change_to_the_top_eV": -0.06, "rev-vdW-DF2_prefactor_over_the_top_at_300_°C_per_s": "1.3e+13", "log10_rate_constant_per_s": {"rev-vdW-DF2": [-1.2, 1.3, 3.1], "r²SCAN+rVV10": [-0.1, 2.3, 4.0], "optB88-vdW": [-0.6, 1.9, 3.6], "RPBE": [-2.8, 0.0, 2.0], "range": [2.7, 2.3, 2.0], "range_without_RPBE": [1.1, 1.0, 0.9]}}, "backward": {"rev-vdW-DF2_zero_point_change_to_the_top_eV": -0.04, "rev-vdW-DF2_prefactor_over_the_top_at_300_°C_per_s": "2.2e+13", "log10_rate_constant_per_s": {"rev-vdW-DF2": [-7.8, -4.1, -1.4], "r²SCAN+rVV10": [-7.1, -3.5, -0.9], "optB88-vdW": [-8.0, -4.2, -1.6], "RPBE": [-6.7, -3.1, -0.6], "range": [1.3, 1.1, 1.0], "range_without_RPBE": [0.9, 0.7, 0.7]}}}, "in_rev-vdW-DF2": {"apart": {"CCCC*": "C to 2 Al and 1 Sc (×2); C to 1 Sc (×2)", "C*": "C to 4 Al and 2 Sc", "CCC*": "C to 2 Al and 1 Sc (×2); C to 1 Sc"}, "along_the_path": {"before": {"eV_against_the_top_on_the_structures_mesh": -0.82, "parting_C3–C4_Å": 1.48, "bonded": "C to 2 Al and 1 Sc (×3); C to 1 Al and 1 Sc"}, "top": {"eV_against_the_top_on_the_structures_mesh": 0.0, "parting_C3–C4_Å": 2.14, "bonded": "C to 2 Al and 1 Sc; C to 1 Al and 1 Sc (×2); C to 3 Al and 2 Sc"}, "after": {"eV_against_the_top_on_the_structures_mesh": -1.46, "parting_C3–C4_Å": 3.41, "bonded": "C to 2 Al and 1 Sc (×2); C to 1 Sc; C to 3 Al and 1 Sc"}}, "at_the_top": {"bonds_to_the_slab_Å": {"C1–Al(s)": [1.9, 2.22], "C1–Sc(s)": [2.35], "C2–Sc(s)": [2.29], "C2–Al(s)": [2.37], "C3–Al(s)": [1.9], "C3–Sc(s)": [2.58], "C4–Al(s)": [1.92, 1.94, 2.28], "C4–Sc(s)": [2.39, 2.51]}, "own_bonds_Å": {"C1–C2": 1.31, "C2–C3": 1.31}, "bader_charge_e": -4.64, "bader_charges_e": {"C1": -1.23, "C2": -0.5, "C3": -0.72, "C4": -2.19}, "work_function_eV": {"clean": 4.43, "with_it": 4.61}, "d_band_centre_of_the_bonded_atoms_when_clean_eV": 1.94, "largest_move_of_a_slab_atom_Å": 0.59, "wavenumbers_cm-1": "346i 208 220 269 294 361 440 484 544 750 1318 1727", "structure_Å": "C1 0.00 0.00 1.28; C2 1.03 -0.72 1.62; C3 2.07 -1.51 1.41; C4 1.25 -2.95 0.05; Sc(s) 1.81 0.55 -0.12; Al(s) -1.36 0.76 0.20; Al(s) -0.13 -1.62 -0.24; Al(s) 3.37 -2.11 0.15; Sc(s) 1.72 -2.74 -2.29; Sc(s) -0.88 -4.27 -0.15; Al(s) 1.95 -4.74 0.06"}}, "doubts": ["Some of these results are doubtful; see the notes after them."], "notes_on_the_results": {"doubts": ["C* has an atom of C sunk below the slab's outer ones, and lies 0.60 eV in rev-vdW-DF2 under its lowest pose without that. Sites under a face weren't sought, so another face's or fragment's may have been missed."]}, "run_times": ["a search for a fragment's poses with the learned potential PET-MAD (68 atoms): 423 s on 16 vCPUs (Intel Xeon).", "a search for a step's saddles with the learned potential PET-MAD (68 atoms): 329 s on 16 vCPUs (Intel Xeon).", "rev-vdW-DF2 search for a saddle and its ends in our DFT code, with the learned potential PET-MAD choosing the steps, 2 runs (68 atoms): 310 to 369 s each on 16 vCPUs (AMD EPYC, Intel Xeon).", "rev-vdW-DF2 relaxation of a slab in our DFT code (64 atoms): 17 s on 16 vCPUs (AMD EPYC).", "rev-vdW-DF2 single point on a slab in our DFT code, with a search for lower electronic states, 3 runs (64 to 68 atoms): 12 to 119 s each on 16 vCPUs (AMD EPYC).", "r²SCAN+rVV10 single point on a slab in our DFT code, with a search for lower electronic states, 2 runs (64 to 68 atoms): 69 to 80 s each on 16 vCPUs (AMD EPYC).", "optB88-vdW single point on a slab in our DFT code, with a search for lower electronic states, 2 runs (64 to 68 atoms): 29 to 39 s each on 16 vCPUs (AMD EPYC, Intel Xeon).", "RPBE single point on a slab in our DFT code, with a search for lower electronic states, 2 runs (64 to 68 atoms): 25 to 28 s each on 16 vCPUs (AMD EPYC).", "searches for saddles and their ends with a learned potential, and not DFT (68 atoms): 25 s on one shared H100.", "rev-vdW-DF2 force constants of an adsorbate by finite differences in our DFT code (68 atoms): 182 s on 16 vCPUs (AMD EPYC)."]}